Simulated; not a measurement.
{"formula": "Ir2AuGa2", "space_group": "P4/mbm", "property": "optical response and colour of a metal", "method": {"name": "r²SCAN", "program": "dft", "known_error": "In our tests on 21 metals, its reflectance near 633 nm missed the measured one by 4 percentage points in the median, but by 19 to 28 in copper, TiN and AuAl₂, and in an earlier test by 38 in VN."}, "notes": ["The spectrum is that of independent particles, without local fields or spin–orbit coupling. The free electrons' damping isn't calculated, but taken as 0.1 eV. The transitions between bands are smeared by 0.1 eV, and their lifetimes, which would smooth peaks and dips, are left out.", "A reflectance is a flat surface's at normal incidence, and the colour is that of its mirror reflection in daylight. They and ε are means over polarisations. The film is free-standing and has that mean ε, and the sunlight is AM1.5G. The sphere is far smaller than the wavelength, and a value for a range is a mean over photon energy. The dip is the lowest clear local minimum from 390 to 750 nm, and its place is only rough.", "r²SCAN puts the filled d bands of Au too high, so any transitions from them begin too low, in a true metal by some tenths of an eV.", "The lowest plasmon is taken as the first energy at which ε₁ rises through zero with an ε₂ under 2, or under 5 if that zero is sharp. The strongest peak of energy loss can lie far higher. Over 8 eV ε₁ often grazes zero, so the plasmon can be many eV wide, and another zero could have counted. Its energy hasn't been tested against measurement."], "values": {"unscreened_plasma_energy_of_free_electrons_eV": 4.89, "least_unscreened_plasma_energy_over_polarisations_eV": 4.66, "polarisation_of_plasmon_and_onset": "along c", "lowest_plasmon_eV": 16.77, "interband_onset_eV": null, "reflectance_percent": {"450 nm": 44, "550 nm": 57, "633 nm": 57, "650 nm": 56}, "permittivity_at_633_nm": {"ε1": -4.9, "ε2": 20}, "dip_in_reflectance": {"wavelength_nm": 670, "reflectance_percent": 55}, "interband_ε2": {"0.5 eV": 55, "0.75 eV": 52, "1 eV": 32, "1.25 eV": 27, "1.5 eV": 24, "2 eV": 20, "3 eV": 8.9, "5 eV": 9.8}, "plasmonic_quality_−ε1/ε2_at_633_nm": 0.24, "colour_CIELAB": {"L*": 79, "a*": -1, "b*": 12, "C*": 12}, "sunlight_absorbed_by_an_opaque_piece_percent": 41, "daylight_through_a_10_nm_film_percent": 29, "width_of_hyperbolic_range_eV": 0.0, "absorption_of_a_small_sphere_in_water_um2_per_um3": {"400 to 700 nm": 17, "700 to 1350 nm": 6.2}, "mean_interband_ε2_from_800_to_2500_nm": 37}, "structure": {"cell": {"a": 7.229, "c": 2.92}, "sites": [["Ir", "4g", 0.1431, 0.6431, 0], ["Au", "2a", 0, 0, 0], ["Ga", "4h", 0.3453, 0.8453, 0.5]], "relaxed_in": "r²SCAN", "starting_structure": "a calculated one from the Alexandria database"}, "ground_state": {"method": "r²SCAN", "program": "dft", "energy_above_hull_meV_per_atom": 81, "magnetic_order": "none"}, "notes_on_the_results": {"notes": ["The free electrons' plasma energy is 4.89 eV (4.7 across c and 5.3 along c). The plasmon is given for light polarised along c, where the crystal conducts best. That polarisation's ε₁ first rises through zero at 1.50 eV, but with an ε₂ of 10 that is too damped to count as a plasmon. The lowest zero that is sharp, or has little loss, is the plasmon at 16.77 eV.", "Up to 8 eV, the mean ε₂ of the transitions between bands has a local peak of 11 at 5.6 eV. For light polarised along c, the ε₂ of the transitions between bands is already over 1 at 0.3 eV, the lowest energy that is looked at, so no onset is given. A clear window, in which it stays under 1 just above the plasmon, is looked for only where the plasmon lies under 5 eV.", "At 633 nm, by axis, ε is −11 + 25i across c and 6.3 + 11i along c. Depending on the polarisation, it reflects 66% across c and 38% along c, a contrast of 28 points.", "The absorption of a small sphere of it in water has no strong, clear peak between 0.5 and 5 eV, but rises to 39 μm² per μm³ by 5 eV. The sphere's plasmon needs ε₁ near −3.5 and a small ε₂.", "From 1.51 eV to 3.54 eV, ε₁ is negative for one polarisation and positive for another, and that is the widest of several such stretches. But to count as hyperbolic it has to be larger in size than ε₂ in both, and no such range is 0.05 eV wide. Within that stretch it comes nearest at 2.46 eV, where ε is −6.8 + 12i across c and 4.0 + 6.9i along c."]}, "run_times": {"this_property": ["r²SCAN single point with independent-particle optics (10 atoms, 400 k-points, 200-point k-mesh for the optics, 149 bands, k·p interpolation between the k-points): 79 s on 4 vCPUs (AMD EPYC)."]}}